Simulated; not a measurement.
{"step": "C–H → bare C + H on a nearby anion", "site": "a dangling bond on C, backed by three Si", "place": "0.9 Å into the 4H-SiC from interface 2, the C face, (000-1), of 4H-SiC under Al₂O₃", "stack": "Al₂O₃ on 4H-SiC(0001)", "series": ["the step X–H → bare X + H on a nearby anion (X is the site's own atom), at the dangling bonds in a stack of Al₂O₃ on 4H-SiC(0001)"], "model": "The clean cell has 285 atoms and is 11.1 × 11.1 Å in the plane. It repeats 12 Å of 4H-SiC and 12 Å of amorphous Al₂O₃, with no vacuum. The cell is a periodic stack of 12 Å of 4H-SiC(0001), at its own r²SCAN lattice in the plane, and 12 Å of amorphous Al₂O₃, of about 3.1 g/cm³. The channel's two faces have 13 Si–O, 7 C–Al, 6 C–O, 2 C–H and 2 Si–H bonds. The film has just enough oxygen to close every shell. The learned potentials NEP89 and PET-MAD melted the film and cooled it over about 90 ps, with restraints that kept the faces' chosen bonds, the layers and a small dipole, and kept it from crystallising. It was chosen from several such quenches for a clean gap and a weak field in the channel, in r²SCAN. r²SCAN made and undid 12 defects in it, to let it settle, and relaxed its atoms and its period. A real interface has many local structures, and this is only one model. The disorder of so small a cell leaves a built-in field of about 0.9 V/nm in the film, in HSE06, which shifts its levels with depth.", "method": "Plane-wave PAW DFT in our DFT code, with waves that fade out about a cutoff of 510 eV and end at 561, the one k-point (¼, ¼, ¼) and 0.01 eV of Gaussian smearing. A model of springs sketched routes for this step, with its possible partners and the sides from which they meet. A learned potential followed those, and proposed 4 routes. The meta-GGA r²SCAN took a single point at each one's top, and relaxed the ends of each, with all atoms free in a fixed lattice. It ran a climbing-image nudged elastic band of five inner images on 1 of them. The screened hybrid HSE06 then relaxed that route's ends and band again. The values in the double range-separated hybrid HISS are single points on HSE06's structures. The values in the GGA RPBE are single points on r²SCAN's structures. The periodic images of each stage's fitted dipole are removed by this study's own model of layered dielectrics. Every functional's start, top and end were solved with a search for lower electronic states. This is one step at one site of one model, and another mechanism can be lower. The energies have no vibrations, tunnelling or temperature.", "known_errors": "Against 10 measured activation energies of H₂'s reaction with dangling bonds and of the H's loss, with zero-point terms, HSE06 was 0.35 eV off on average (16% of their size). That missed our marks, but beat predicting no change between like cases. The others' mean misses were: HISS 0.36 eV (17%), r²SCAN 0.39 eV (18%). At the Si and Ge of a channel, its barriers counted from H₂ in the gas were on average 0.33 eV too low (21%), and its energies to free an H atom 0.48 eV too high (18%). Some of the measured barriers count from H₂ dissolved in the oxide, which could move that first error by 0.1 eV (6%) either way. Those are all in Si, SiGe, SiC or SiO₂, and no other material's, passivant's or step's energy was checked. In 162 cases drawn at random, a wider search from another seed found a top over 0.1 eV lower in r²SCAN for 11, by up to 1.05 eV (65% of its barrier). In 124 cases, VASP's r²SCAN barrier on the same structures differed by 0.01 eV on average (0.9%).", "notes": ["In HSE06 and r²SCAN the top still has the end's bonds unstretched. They change between other images, where a top of their own wasn't climbed, and could be higher."], "conventions": "The reaction energy is the end's less the start's. Each is this route's own local minimum, with the reactants or the products side by side, and their lowest form can lie well under it. Atoms keep their numbers in the clean stack, but for added ones and the site's own H, which follow those, and z runs across the layers. Each near atom is given in one periodic image, so a bond may cross the cell's edge. An IAO charge is an atom's charge in our DFT code's intrinsic atomic orbitals.", "bonds_in_HSE06": {"broken": ["C5–H286", "O167–Al214"], "formed": ["O167–H286", "O198–Al214"]}, "barrier_eV": {"HSE06": 3.9, "HISS": 4.15, "r²SCAN": 3.9, "RPBE": 3.65}, "reverse_barrier_eV": {"HSE06": 0.83, "HISS": 0.87, "r²SCAN": 0.85, "RPBE": 0.84}, "reaction_energy_eV": {"HSE06": 3.07, "HISS": 3.28, "r²SCAN": 3.05, "RPBE": 2.81}, "agreement_of_the_functionals": {"spread_of_the_barrier": "0.50 eV, or 13% of HSE06's barrier", "all_give_the_reaction_energy_one_sign": true}, "paths": {"HSE06": {"distance_along_it_angstrom": [0.0, 0.93, 1.86, 2.82, 3.41, 4.11, 4.77], "uncorrected_energy_eV": [0.0, 0.9, 3.55, 3.91, 3.8, 3.37, 3.08], "lengths_angstrom": {"C5–H286": [1.09, 1.1, 1.68, 2.54, 3.1, 3.75, 4.17], "O167–Al214": [1.91, 2.14, 2.42, 2.79, 2.91, 2.88, 2.6], "O167–H286": [2.96, 2.14, 1.15, 0.98, 0.97, 0.97, 0.99], "O198–Al214": [2.86, 2.45, 2.11, 1.94, 1.92, 1.97, 2.08]}}, "r²SCAN": {"distance_along_it_angstrom": [0.0, 0.91, 1.79, 2.73, 3.37, 4.08, 4.74], "uncorrected_energy_eV": [0.0, 0.9, 3.5, 3.91, 3.79, 3.35, 3.06], "lengths_angstrom": {"C5–H286": [1.09, 1.1, 1.63, 2.49, 3.09, 3.76, 4.18], "O167–Al214": [1.91, 2.15, 2.4, 2.76, 2.9, 2.88, 2.59], "O167–H286": [2.97, 2.16, 1.2, 0.98, 0.98, 0.97, 1.01], "O198–Al214": [2.85, 2.42, 2.12, 1.95, 1.93, 1.97, 2.08]}}}, "hydrogen's_vibrations_in_r²SCAN": {"moving_atoms_with_all_others_held": ["H286"], "harmonic_modes_per_cm": {"start": [904, 949, 2946], "top": [473, 1352, 3185], "end": [888, 1290, 2770]}, "note": "The top's unstable mode needs atoms that are held here, so it isn't among these, and the top's zero-point term keeps a mode too many.", "zero_point_energy_to_add_eV": {"barrier": {"H": 0.013, "D": 0.009}, "reverse_barrier": {"H": 0.004, "D": 0.003}, "reaction_energy": {"H": 0.009, "D": 0.006}}}, "rates": {"about": "Estimates as (kT/h) exp(−barrier/kT), with any zero-point term above, and with no entropy or tunnelling. They are for atoms that already lie as at that end, so the supply of a reactant isn't in them. A barrier under 0.15 eV has none, nor has a path with no top between its ends, or an end that is held or that lies over a dip. The isotope ratio is from the harmonic partition functions of the modes above. An error of 0.1 eV is a factor of 18 at 125 °C, and of 6 at 400 °C.", "forward at 125 °C": {"log10_per_second": {"HSE06": -36.6, "HISS": -39.8, "r²SCAN": -36.6, "RPBE": -33.4}, "spread_in_decades": 6.4, "rate_over_that_with_D_for_every_moving_H": 0.8}, "forward at 400 °C": {"log10_per_second": {"HSE06": -16.1, "HISS": -18.0, "r²SCAN": -16.1, "RPBE": -14.3}, "spread_in_decades": 3.7, "rate_over_that_with_D_for_every_moving_H": 0.9}, "reverse at 125 °C": {"log10_per_second": {"HSE06": 2.4, "HISS": 1.9, "r²SCAN": 2.1, "RPBE": 2.2}, "spread_in_decades": 0.5, "rate_over_that_with_D_for_every_moving_H": 0.9}, "reverse at 400 °C": {"log10_per_second": {"HSE06": 6.9, "HISS": 6.6, "r²SCAN": 6.8, "RPBE": 6.8}, "spread_in_decades": 0.3, "rate_over_that_with_D_for_every_moving_H": 0.9}}, "electrons_in_HSE06": {"gap of 4H-SiC, eV": 3.13, "start": {"iao_charges": {"H286": 0.18, "C5": -0.98, "O167": -0.64}}, "top": {"iao_charges": {"H286": 0.36, "C5": -1.17, "O167": -0.49}, "localised orbitals over the valence edge of 4H-SiC": [{"eV": 0.52, "spin": "both", "filling": 1.0, "largest_shares": {"C5": 0.49}}]}, "end": {"iao_charges": {"H286": 0.38, "C5": -1.15, "O167": -0.51}, "localised orbitals over the valence edge of 4H-SiC": [{"eV": 0.54, "spin": "both", "filling": 1.0, "largest_shares": {"C5": 0.49}}]}}, "ends_in_HSE06": {"start": [{"atom": "H286", "bonds_angstrom": {"C5": 1.094}}, {"atom": "C5", "bonds_angstrom": {"H286": 1.094, "Si17": 1.865, "Si21": 1.877, "Si22": 1.881}, "bond_angles_degrees": [105.8, 106.8, 109.3, 109.6, 112.2, 112.8]}, {"atom": "O167", "bonds_angstrom": {"C2": 1.481, "Al263": 1.772, "Al214": 1.912}, "bond_angles_degrees": [100.5, 118.2, 120.0]}], "end": [{"atom": "H286", "bonds_angstrom": {"O167": 0.993}}, {"atom": "C5", "bonds_angstrom": {"Si17": 1.8, "Si22": 1.824, "Si21": 1.829}, "bond_angles_degrees": [108.8, 110.2, 110.6]}, {"atom": "O167", "bonds_angstrom": {"H286": 0.993, "C2": 1.499, "Al263": 1.816}, "bond_angles_degrees": [108.0, 120.4, 130.6]}]}, "near_atoms_in_HSE06_angstrom": {"start": {"H286": [1.88, -1.3, 0.11], "O167": [-0.87, -0.27, -0.2], "C2": [-1.06, -0.48, 1.25], "Al214": [0.46, 0.98, -0.77], "O283": [0.94, -0.53, -1.78], "C6": [1.01, 1.62, 1.06], "Al263": [-0.5, -1.64, -1.26], "Si18": [-0.64, 1.24, 1.88], "C5": [1.9, -1.3, 1.2], "Si17": [0.22, -1.74, 1.87], "Si22": [2.34, 0.45, 1.73], "O168": [-2.26, 2.18, -0.16], "O236": [-0.06, 2.39, -1.78], "O171": [-0.3, -3.21, -0.34], "C3": [-1.98, 2.42, 1.25], "O174": [-1.97, -1.71, -2.34], "Si16": [-2.81, -0.98, 1.77], "C8": [-0.26, -3.43, 1.16], "O225": [-2.8, 1.1, -2.19], "O198": [2.96, 2.07, -1.61], "Al176": [-1.98, 2.73, -1.96], "Al261": [-3.74, 1.14, -0.65], "C32": [0.2, -1.76, 3.71], "O216": [3.72, -0.74, -1.6], "C13": [-4.04, 0.26, 1.11], "C37": [2.33, 0.45, 3.63], "Si21": [3.21, -2.55, 1.69], "C36": [3.2, -2.52, 3.61]}, "top, those over 0.1 Å from the start": {"H286": [0.0, 0.0, 0.0], "O167": [-0.87, -0.44, -0.11], "C2": [-1.09, -0.55, 1.36], "Al214": [1.1, 1.33, -1.01], "O283": [1.01, -0.38, -1.79], "Al263": [-0.29, -1.69, -1.29], "Si22": [2.31, 0.36, 1.69], "O236": [0.06, 2.51, -1.84], "O174": [-1.87, -1.71, -2.3], "O198": [2.81, 2.0, -1.61]}, "end, those over 0.1 Å from the start": {"H286": [-1.55, 0.51, -0.4], "O167": [-1.02, -0.3, -0.18], "Al214": [0.98, 1.2, -0.89], "O283": [0.99, -0.42, -1.79], "Al263": [-0.34, -1.6, -1.25], "O168": [-2.18, 2.06, -0.17], "O198": [2.79, 1.98, -1.58]}}, "other_routes_in_r²SCAN": ["Its end relaxed to the start's bonds, or most of the way.", "Its end relaxed to the start's bonds, or most of the way.", "Its end relaxed to the start's bonds, or most of the way."], "run_times": ["r²SCAN relaxation in our DFT code (285 atoms): 49 s on 16 vCPUs (AMD EPYC).", "r²SCAN single point with a search for lower states in our DFT code, 4 runs (285 atoms): 80 to 504 s each on 16 vCPUs (AMD EPYC, Intel Xeon).", "sketches of the reaction's routes from a model of springs: 6 s on 2 vCPUs (AMD EPYC).", "searches for saddles and their ends with a learned potential, and not DFT (285 atoms): 18 s on one shared H100.", "r²SCAN single point in our DFT code, 4 runs (285 atoms): 27 to 134 s each on 16 vCPUs (AMD EPYC, Intel Xeon).", "r²SCAN relaxation of a reaction's end in our DFT code, 8 runs (285 atoms): 46 to 289 s each on 16 vCPUs (AMD EPYC, Intel Xeon).", "r²SCAN elastic band in our DFT code (285 atoms): 473 s on 16 vCPUs (AMD EPYC).", "HSE06 relaxation in our DFT code (285 atoms): 221 s on 16 vCPUs (AMD EPYC).", "HSE06 single point with a search for lower states in our DFT code (285 atoms): 33 s on one H200.", "HSE06 relaxation of a reaction's end in our DFT code, 2 runs (285 atoms): 183 to 563 s each on 16 vCPUs (AMD EPYC, Intel Xeon).", "HSE06 elastic band in our DFT code (285 atoms): 1,956 s on 32 vCPUs (Intel Xeon).", "HSE06 single point with a search for lower states in our DFT code, 3 runs (285 atoms): 426 to 543 s each on 32 vCPUs (AMD EPYC, Intel Xeon).", "HISS single point with a search for lower states in our DFT code, 3 runs (285 atoms): 443 to 651 s each on 32 vCPUs (AMD EPYC).", "HISS single point with a search for lower states in our DFT code (285 atoms): 75 s on one H200.", "RPBE single point with a search for lower states in our DFT code, 4 runs (285 atoms): 59 to 229 s each on 16 vCPUs (AMD EPYC, Intel Xeon).", "r²SCAN displacements of hydrogen in our DFT code, 3 runs (285 atoms): 100 to 125 s each on 16 vCPUs (AMD EPYC)."]}